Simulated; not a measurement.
{"material": "amorphous Hf₇₄Sr₂₆ oxide", "nominal_atomic_percent": {"Hf": 27.01, "O": 63.5, "Sr": 9.49}, "how_its_cells_were_made": "The learned potential PET-MAD-S 1.6 cooled 6 melts of about 100 atoms (starting temperature 4300 to 4500 K) at 94 to 99 K/ps, with its pressure corrected to DFT's, to 45% of their starting temperature, and then to 300 K in a few ps. VASP, in r²SCAN+rVV10 without spin, then relaxed each glass's atoms and volume at 0 K. Springs kept the hot anions from pairing. So fast a quench leaves more disorder than a real glass has, and the composition may really crystallise or unmix.", "cell": "Number 6 of 6. One cell's values scatter about the glass's.", "atoms_in_the_cell": {"Hf": 27, "O": 64, "Sr": 10}, "structure": {"method": "A learned potential's quench, last relaxed in r²SCAN+rVV10 by our DFT code.", "cubic_cell_side_angstrom": 11.291, "positions_angstrom": {"Hf": [[10.71, 7.47, 8.59], [4.31, 8.76, 1.6], [0.72, 10.36, 7.54], [7.54, 8.87, 7.3], [2.09, 6.57, 2.37], [5.75, 2.28, 10.85], [4.93, 6.95, 7.6], [2.68, 4.17, 8.99], [8.18, 5.17, 0.72], [11.17, 0.48, 3.02], [10.43, 7.08, 5.54], [0.15, 2.12, 8.34], [3.8, 0.27, 4.18], [10.03, 8.13, 2.1], [2.62, 8.0, 10.17], [1.7, 2.12, 5.61], [5.7, 4.6, 2.89], [7.41, 7.39, 3.46], [5.1, 8.92, 5.21], [2.83, 3.49, 2.25], [7.84, 4.04, 5.01], [1.49, 9.23, 4.27], [7.68, 8.47, 11.14], [0.11, 2.26, 0.18], [0.34, 5.56, 10.98], [2.94, 0.5, 1.05], [8.64, 2.06, 1.89]], "O": [[4.42, 7.63, 9.44], [5.62, 10.97, 4.77], [7.72, 10.78, 7.0], [1.67, 0.81, 7.2], [4.69, 3.7, 1.35], [2.16, 2.4, 0.69], [7.99, 8.75, 1.98], [1.45, 4.8, 1.47], [0.46, 6.68, 7.13], [9.28, 7.73, 7.11], [6.39, 6.19, 1.77], [10.86, 2.31, 2.19], [7.7, 3.03, 6.65], [9.55, 1.4, 0.19], [6.78, 6.59, 7.72], [0.53, 0.98, 9.91], [9.71, 2.75, 8.76], [10.63, 9.49, 8.74], [9.38, 7.98, 4.09], [10.11, 5.89, 9.64], [10.1, 4.32, 0.57], [3.23, 9.82, 5.22], [6.32, 1.28, 9.25], [4.21, 7.2, 5.73], [5.55, 8.42, 3.23], [3.45, 1.64, 2.72], [6.05, 3.25, 4.33], [2.76, 8.37, 2.96], [2.9, 9.65, 0.17], [9.66, 8.73, 0.17], [5.85, 9.22, 0.39], [4.26, 3.44, 9.82], [2.34, 5.77, 10.09], [3.64, 1.7, 5.53], [0.66, 7.56, 10.22], [7.02, 3.96, 10.71], [0.82, 3.67, 9.97], [7.54, 6.61, 10.7], [5.44, 9.03, 7.27], [9.03, 6.32, 2.22], [3.74, 5.3, 7.73], [0.86, 0.34, 1.21], [11.25, 9.61, 2.89], [0.31, 7.0, 1.39], [3.6, 5.33, 3.14], [6.9, 1.38, 1.08], [9.09, 0.36, 2.98], [1.78, 3.57, 4.13], [1.53, 3.43, 7.23], [7.09, 8.41, 5.28], [7.51, 9.33, 9.36], [3.34, 7.12, 0.8], [6.82, 5.71, 4.34], [1.74, 11.23, 3.85], [2.11, 9.4, 8.78], [10.5, 0.52, 7.49], [11.27, 1.43, 4.83], [7.55, 3.86, 2.08], [4.2, 10.65, 2.3], [4.29, 0.83, 11.02], [8.92, 2.85, 3.94], [0.88, 6.94, 4.18], [9.59, 5.32, 5.29], [0.35, 9.23, 5.92]], "Sr": [[8.21, 4.6, 8.58], [5.04, 10.31, 9.54], [8.68, 0.48, 9.22], [6.76, 10.74, 2.54], [0.27, 10.02, 10.9], [2.42, 5.53, 5.69], [10.75, 4.45, 3.22], [9.06, 0.94, 5.61], [5.07, 5.64, 10.93], [5.85, 1.52, 6.73]]}}, "density": {"method": "The volume that VASP's r²SCAN+rVV10 gave after the learned potential's quench.", "known_error": "It was 4% from the measured density (root mean square) in 45 oxide glasses and dense films.", "g_per_cm3": 7.75}, "thermal_conductivity": {"method": "Calculated by the harmonic theory of Allen and Feldman, in r²SCAN+rVV10 without spin, by our plane-wave PAW DFT code. That relaxed the cell's atoms again at its volume, to 0.003 eV/Å, and found its force constants by perturbation theory, at 500 eV and Γ. They were interpolated to 4×4×4 wavevectors, with the long-ranged forces of the Born charges. A mode's diffusivity sums its couplings to the others by the heat flux, and we gave that sum's delta function a Gaussian's standard deviation of 0.98 meV, which is four spacings of the lower half of the modes. The modes have Bose–Einstein statistics, and the structure is frozen at every temperature. Anharmonicity, the long free paths of sound waves, any electrons' heat and a film's interfaces are left out.", "known_error": "It usually reads low, and it failed its check on films. For about 55 bulk oxide glasses at room temperature, it gave a median 0.8 of the measured value, and 0.65 to 1.1 for eight in ten. About a quarter of those were measured as diffusivities, which we multiplied by our own heat capacities. For 19 oxide and nitride films the median was 0.8 too, but that range was 0.5 to 1.6, and it predicted the changes between one laboratory's films no better than assuming none. In–Zn and In–Ga–Zn oxides read 0.45 to 0.75, and no oxide of Hf or Zr could be checked. Other temperatures are nearly unchecked, and the cold values can be much lower still, as Si₃N₄'s was at 100 K.", "at_300_k_w_per_m_k": 0.688, "along_x_y_and_z_at_300_k_w_per_m_k": [0.705, 0.69, 0.668], "by_temperature_w_per_m_k": {"100 K": 0.38, "150 K": 0.499, "200 K": 0.584, "250 K": 0.645, "300 K": 0.688, "400 K": 0.741, "500 K": 0.77, "600 K": 0.787}}, "dielectric_response": {"method": "Perturbation theory in r²SCAN+rVV10 by our DFT code, on a shifted 2×2×2 mesh, with the ions' part from the harmonic modes at Γ. One soft mode can dominate that part in a cell.", "known_error": "These weren't themselves checked against measurements. In 356 oxide cells both constants were a median 2% above those of a method in VASP, whose static constant erred by about 25% against measured oxides. That one was 1.6 to 1.8 times too high for five of nine films with much La or Zr, and only 0.4 to 0.6 of the four highest measured constants, those of Nb₂O₅, SrTa₂O₆, LaLuO₃ and a bismuth borate.", "electronic_dielectric_constant": 3.84, "static_dielectric_constant": 14.8, "mean_born_charges_e": {"Hf": 4.67, "O": -2.37, "Sr": 2.58}}, "run_times": ["r²SCAN+rVV10 relaxation, perturbation theory with a field and Allen–Feldman sums in our DFT code (101 atoms): 1,095 s on 16 vCPUs (AMD EPYC)."]}